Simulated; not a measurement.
{"formula": "Li4TaNb3O12", "space_group": "R3", "property": "quasiparticle band gap", "method": {"name": "G₀W₀ from r²SCAN, without phonons or spin–orbit coupling, but for the values that name the coupling", "program": "dft", "known_error": "In our tests on 47 oxides of early transition metals, G₀W₀ from r²SCAN was nearly always too wide: by 0.3 eV on average against ten band gaps, and by 1.2 against 37 edges of absorption. With Ti, V or Cr that is probably partly because our basis is incomplete."}, "notes": ["Whether the gap is direct is left open, since the calculated cell is nearly 2 copies of a smaller one, whose bands it folds together.", "For the gap with spin–orbit coupling, each band edge is moved as the coupling moves it in r²SCAN.", "Excitons absorb light below this gap: by some tens of meV in a covalent semiconductor, by up to several tenths of an eV in an oxide, and by 1 to 4 eV where molecular ions or separate groups, such as NO₂⁻ or VO₄³⁻, hold them.", "The DFT code gives the quasiparticle levels, and our own scripts extrapolate them in plane waves and k-points and interpolate them onto a denser mesh of k-points."], "structure": {"cell": {"a": 5.137, "c": 27.725}, "sites": [["Li", "3a", 0, 0, 0], ["Li", "3a", 0, 0, 0.248], ["Li", "3a", 0, 0, 0.4984], ["Li", "3a", 0, 0, 0.7486], ["Ta", "3a", 0, 0, 0.3573], ["Nb", "3a", 0, 0, 0.1076], ["Nb", "3a", 0, 0, 0.6077], ["Nb", "3a", 0, 0, 0.8577], ["O", "9b", 0.0099, 0.3783, 0.4732], ["O", "9b", 0.0105, 0.6318, 0.723], ["O", "9b", 0.0101, 0.6316, 0.2232], ["O", "9b", 0.0108, 0.3799, 0.9732]], "relaxed_in": "r²SCAN", "starting_structure": "an ordered model of a disordered alloy, made by putting other elements into a structure from the Materials Project or the Crystallography Open Database and relaxing it with the learned potential PET-OMat"}, "values": {"band_gap_eV": 5.4, "gap_type": null, "least_direct_gap_eV": null, "numerical_error_eV": 0.07, "quasiparticle_weight_at_valence_top": 0.75, "quasiparticle_weight_at_conduction_bottom": 0.79, "gap_between_the_same_states_in_r²SCAN_eV": 4.0, "gap_between_the_same_states_with_bare_exchange_eV": 14.6, "band_gap_with_spin_orbit_eV": 5.35}, "measured": ["Measured on LiNb0.75Ta0.25O3 (alloy, R3c): band gap 4.1 eV (diffuse reflectance)."], "ground_state": {"method": "r²SCAN", "program": "dft", "energy_above_hull_meV_per_atom": 1, "band_gap_eV": 4.0, "band_gap_with_spin_orbit_eV": 3.95, "magnetic_order": "none"}, "notes_on_the_results": {"notes": ["On 32 k-points, with the screening and the empty bands cut off at 100 eV, G₀W₀'s gap is an unconverged 5.23 eV. Extrapolating the mesh, from 16 and 32 points, changes that by −0.03 eV. Extrapolating the basis, by runs with harder PAW files and cutoffs of up to 260 eV on a coarser mesh, and by a remainder that is fitted to higher cutoffs in small cells, changes it by +0.20 eV. An edge lies between the mesh's points, where the correction is interpolated. The numerical error is about ±0.07 eV, mostly from the basis."]}, "run_times": {"this_property": ["G₀W₀@r²SCAN quasiparticle energies with their ground state, 4 runs (20 atoms): from 9 s (4 k-points, 548 bands, 100 eV screening cutoff) to 49 s (16 k-points, 548 bands, 100 eV screening cutoff) on 4 vCPUs (AMD EPYC), summing to 2.0 min.", "G₀W₀@r²SCAN quasiparticle energies with their ground state, 2 runs (20 atoms): 33 s (4 k-points, 2,085 bands, 260 eV screening cutoff) and 46 s (32 k-points, 548 bands, 100 eV screening cutoff) on 16 vCPUs (AMD EPYC).", "r²SCAN+SOC single point with band energies (20 atoms, 49 k-points, with a search for the band edges over many further k-points): 21 s on 16 vCPUs (AMD EPYC).", "r²SCAN single point with band energies (20 atoms, 49 k-points, bands at 3 k-points): 11 s on 4 vCPUs (AMD EPYC).", "Together these used 35 vCPU-minutes."]}}